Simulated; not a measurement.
{"series": "Ions by the loss of Br from ZrCl₄₋ₙBrₙ, in the gas", "what_changes": "the number of Cl ligands that Br replaces, n", "about": "These values are gathered from the members' own records, and the series may have further members that aren't given here. A pair of members is compared in the methods that have both. The methods disagree on it if two put it in opposite orders, each by more than any stated margin, and it's otherwise too close to tell if one is within that margin. Signs are counted likewise. A percentage is null where the mean size is within the margin. Agreement between methods doesn't show that they're right.", "quantities": [{"quantity": "the threshold at 0 K of dissociative attachment, with the electron on what is lost, in eV", "methods_and_checks": ["A threshold is the least energy that an electron has to bring for the parts at rest, with no barrier or resonance calculated, and a negative one means that the step gives out energy. Single points in PySCF, in a triple-zeta basis with diffuse functions (quadruple zeta for CCSD(T)), on ωB97X-D3(BJ) structures, with a shared spin–orbit shift and, unless the value is vertical, zero-point energy. A member may never have been made. Each ion has the lowest form that any start reached. Other isomers weren't searched for, and may lie lower. Thresholds of attachment aren't checked against measurements."], "members": [{"member": "e⁻ + ZrCl3Br → ZrCl3 + Br⁻", "ωB97M-V": 0.86, "PBE0-D3(BJ)": 0.94, "r²SCAN-D4": 0.97, "B2GP-PLYP-D3(BJ)": 1.08, "CCSD(T)": 0.94}, {"member": "e⁻ + ZrCl2Br2 → ZrCl2Br + Br⁻", "ωB97M-V": 0.85, "PBE0-D3(BJ)": 0.94, "r²SCAN-D4": 0.96, "B2GP-PLYP-D3(BJ)": 1.08, "CCSD(T)": 0.93}, {"member": "e⁻ + ZrClBr3 → ZrClBr2 + Br⁻", "ωB97M-V": 0.84, "PBE0-D3(BJ)": 0.94, "r²SCAN-D4": 0.96, "B2GP-PLYP-D3(BJ)": 1.09, "CCSD(T)": 0.93}, {"member": "e⁻ + ZrBr4 → ZrBr3 + Br⁻", "ωB97M-V": 0.83, "PBE0-D3(BJ)": 0.93, "r²SCAN-D4": 0.95, "B2GP-PLYP-D3(BJ)": 1.09, "CCSD(T)": 0.93}], "agreement": {"margin": 0.05, "all methods": {"on_each_member's_sign": {"agree": 4, "disagree": 0}, "on_each_pair's_order": {"agree": 0, "disagree": 0, "too_close_to_tell": 6}}, "PBE0-D3(BJ) against ωB97M-V": {"on_each_member's_sign": {"agree": 4, "disagree": 0}, "on_each_pair's_order": {"agree": 0, "disagree": 0, "too_close_to_tell": 6}, "mean_difference": 0.0925, "mean_absolute_difference_as_percent_of_the_mean_size": 10.9, "mean_absolute_difference_in_changes_between_members_as_percent_of_their_mean_size": null}, "r²SCAN-D4 against ωB97M-V": {"on_each_member's_sign": {"agree": 4, "disagree": 0}, "on_each_pair's_order": {"agree": 0, "disagree": 0, "too_close_to_tell": 6}, "mean_difference": 0.115, "mean_absolute_difference_as_percent_of_the_mean_size": 13.6, "mean_absolute_difference_in_changes_between_members_as_percent_of_their_mean_size": null}, "B2GP-PLYP-D3(BJ) against ωB97M-V": {"on_each_member's_sign": {"agree": 4, "disagree": 0}, "on_each_pair's_order": {"agree": 0, "disagree": 0, "too_close_to_tell": 6}, "mean_difference": 0.24, "mean_absolute_difference_as_percent_of_the_mean_size": 28.4, "mean_absolute_difference_in_changes_between_members_as_percent_of_their_mean_size": null}, "CCSD(T) against ωB97M-V": {"on_each_member's_sign": {"agree": 4, "disagree": 0}, "on_each_pair's_order": {"agree": 0, "disagree": 0, "too_close_to_tell": 6}, "mean_difference": 0.0875, "mean_absolute_difference_as_percent_of_the_mean_size": 10.4, "mean_absolute_difference_in_changes_between_members_as_percent_of_their_mean_size": null}}}, {"quantity": "the threshold at 0 K of dissociative ionisation, in eV", "methods_and_checks": ["A threshold is the least energy that an electron has to bring for the parts at rest, with no barrier or resonance calculated, and a negative one means that the step gives out energy. Single points in PySCF, in a triple-zeta basis with diffuse functions (quadruple zeta for CCSD(T)), on ωB97X-D3(BJ) structures, with a shared spin–orbit shift and, unless the value is vertical, zero-point energy. A member may never have been made. Each ion has the lowest form that any start reached. Other isomers weren't searched for, and may lie lower. The check that follows covers only the members that are marked as within it. On 16 measured thresholds of dissociative ionisation (of halomethanes, three hydrides and three carbonyls), ωB97M-V is off by a mean of 0.25 eV (2.1%), which passes the limit of 3% that was set beforehand, as do its trends."], "members": [{"member": "e⁻ + ZrCl3Br → ZrCl3⁺ + Br + 2 e⁻", "ωB97M-V": 11.98, "PBE0-D3(BJ)": 12.02, "r²SCAN-D4": 12.07, "B2GP-PLYP-D3(BJ)": 12.14, "CCSD(T)": 12.08}, {"member": "e⁻ + ZrCl2Br2 → ZrCl2Br⁺ + Br + 2 e⁻", "ωB97M-V": 11.92, "PBE0-D3(BJ)": 11.95, "r²SCAN-D4": 12.0, "B2GP-PLYP-D3(BJ)": 12.06, "CCSD(T)": 12.01}, {"member": "e⁻ + ZrClBr3 → ZrClBr2⁺ + Br + 2 e⁻", "ωB97M-V": 11.86, "PBE0-D3(BJ)": 11.88, "r²SCAN-D4": 11.93, "B2GP-PLYP-D3(BJ)": 11.99, "CCSD(T)": 11.95}, {"member": "e⁻ + ZrBr4 → ZrBr3⁺ + Br + 2 e⁻", "ωB97M-V": 11.81, "PBE0-D3(BJ)": 11.82, "r²SCAN-D4": 11.87, "B2GP-PLYP-D3(BJ)": 11.92, "CCSD(T)": 11.89}], "agreement": {"margin": 0.05, "all methods": {"on_each_member's_sign": {"agree": 4, "disagree": 0}, "on_each_pair's_order": {"agree": 5, "disagree": 0, "too_close_to_tell": 1}}, "PBE0-D3(BJ) against ωB97M-V": {"on_each_member's_sign": {"agree": 4, "disagree": 0}, "on_each_pair's_order": {"agree": 5, "disagree": 0, "too_close_to_tell": 1}, "mean_difference": 0.025, "mean_absolute_difference_as_percent_of_the_mean_size": 0.2, "mean_absolute_difference_in_changes_between_members_as_percent_of_their_mean_size": 17.5}, "r²SCAN-D4 against ωB97M-V": {"on_each_member's_sign": {"agree": 4, "disagree": 0}, "on_each_pair's_order": {"agree": 5, "disagree": 0, "too_close_to_tell": 1}, "mean_difference": 0.075, "mean_absolute_difference_as_percent_of_the_mean_size": 0.6, "mean_absolute_difference_in_changes_between_members_as_percent_of_their_mean_size": 17.5}, "B2GP-PLYP-D3(BJ) against ωB97M-V": {"on_each_member's_sign": {"agree": 4, "disagree": 0}, "on_each_pair's_order": {"agree": 5, "disagree": 0, "too_close_to_tell": 1}, "mean_difference": 0.135, "mean_absolute_difference_as_percent_of_the_mean_size": 1.1, "mean_absolute_difference_in_changes_between_members_as_percent_of_their_mean_size": 28.1}, "CCSD(T) against ωB97M-V": {"on_each_member's_sign": {"agree": 4, "disagree": 0}, "on_each_pair's_order": {"agree": 5, "disagree": 0, "too_close_to_tell": 1}, "mean_difference": 0.09, "mean_absolute_difference_as_percent_of_the_mean_size": 0.8, "mean_absolute_difference_in_changes_between_members_as_percent_of_their_mean_size": 10.5}}}, {"quantity": "the threshold at 0 K of dissociative attachment, with the electron on what remains, in eV", "methods_and_checks": ["A threshold is the least energy that an electron has to bring for the parts at rest, with no barrier or resonance calculated, and a negative one means that the step gives out energy. Single points in PySCF, in a triple-zeta basis with diffuse functions (quadruple zeta for CCSD(T)), on ωB97X-D3(BJ) structures, with a shared spin–orbit shift and, unless the value is vertical, zero-point energy. A member may never have been made. Each ion has the lowest form that any start reached. Other isomers weren't searched for, and may lie lower. Thresholds of attachment aren't checked against measurements."], "members": [{"member": "e⁻ + ZrCl3Br → ZrCl3⁻ + Br", "note": "The methods disagree on the spin of ZrCl3⁻: the triplet is lower in PBE0-D3(BJ), by up to 0.02 eV. The relaxed ZrCl3⁻ is taken as the singlet in every method. In the reference determinant of B2GP-PLYP-D3(BJ), ZrCl3⁻ is a mixture of spins (⟨S²⟩ is 0.62, against 0.00 for a pure singlet), which makes B2GP-PLYP-D3(BJ) less sure.", "ωB97M-V": 2.67, "PBE0-D3(BJ)": 2.92, "r²SCAN-D4": 3.01, "B2GP-PLYP-D3(BJ)": 3.01, "CCSD(T)": 2.75}, {"member": "e⁻ + ZrCl2Br2 → ZrCl2Br⁻ + Br", "note": "The methods disagree on the spin of ZrCl2Br⁻: the triplet is lower in PBE0-D3(BJ) and r²SCAN-D4, by up to 0.07 eV. The relaxed ZrCl2Br⁻ is taken as the singlet in every method. In ωB97M-V, ZrCl2Br⁻ is a mixture of spins (⟨S²⟩ is 0.33, against 0.00 for a pure singlet), and no energy is corrected for that.", "ωB97M-V": 2.62, "PBE0-D3(BJ)": 2.87, "r²SCAN-D4": 2.95, "B2GP-PLYP-D3(BJ)": 2.99, "CCSD(T)": 2.76}, {"member": "e⁻ + ZrClBr3 → ZrClBr2⁻ + Br", "note": "The singlet of ZrClBr2⁻ lies too close to its triplet to be sure of its spin.", "ωB97M-V": 2.57, "PBE0-D3(BJ)": 2.72, "r²SCAN-D4": 2.85, "B2GP-PLYP-D3(BJ)": 2.94, "CCSD(T)": 2.76}, {"member": "e⁻ + ZrBr4 → ZrBr3⁻ + Br", "note": "The singlet of ZrBr3⁻ lies too close to its triplet to be sure of its spin.", "ωB97M-V": 2.51, "PBE0-D3(BJ)": 2.68, "r²SCAN-D4": 2.8, "B2GP-PLYP-D3(BJ)": 2.92, "CCSD(T)": 2.71}], "agreement": {"margin": 0.05, "all methods": {"on_each_member's_sign": {"agree": 4, "disagree": 0}, "on_each_pair's_order": {"agree": 0, "disagree": 0, "too_close_to_tell": 6}}, "PBE0-D3(BJ) against ωB97M-V": {"on_each_member's_sign": {"agree": 4, "disagree": 0}, "on_each_pair's_order": {"agree": 3, "disagree": 0, "too_close_to_tell": 3}, "mean_difference": 0.205, "mean_absolute_difference_as_percent_of_the_mean_size": 7.9, "mean_absolute_difference_in_changes_between_members_as_percent_of_their_mean_size": 71.7}, "r²SCAN-D4 against ωB97M-V": {"on_each_member's_sign": {"agree": 4, "disagree": 0}, "on_each_pair's_order": {"agree": 3, "disagree": 0, "too_close_to_tell": 3}, "mean_difference": 0.31, "mean_absolute_difference_as_percent_of_the_mean_size": 12.0, "mean_absolute_difference_in_changes_between_members_as_percent_of_their_mean_size": 41.5}, "B2GP-PLYP-D3(BJ) against ωB97M-V": {"on_each_member's_sign": {"agree": 4, "disagree": 0}, "on_each_pair's_order": {"agree": 3, "disagree": 0, "too_close_to_tell": 3}, "mean_difference": 0.373, "mean_absolute_difference_as_percent_of_the_mean_size": 14.4, "mean_absolute_difference_in_changes_between_members_as_percent_of_their_mean_size": 39.6}, "CCSD(T) against ωB97M-V": {"on_each_member's_sign": {"agree": 4, "disagree": 0}, "on_each_pair's_order": {"agree": 0, "disagree": 0, "too_close_to_tell": 6}, "mean_difference": 0.152, "mean_absolute_difference_as_percent_of_the_mean_size": 5.9, "mean_absolute_difference_in_changes_between_members_as_percent_of_their_mean_size": 77.4}}}]}